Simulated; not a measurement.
{"formula": "SbTe3", "space_group": "P4/mmm", "property": "Mössbauer parameters", "of": {"nucleus": "121Sb"}, "method": {"name": "r²SCAN+rVV10", "program": "dft", "known_error": "In our tests its isomer shifts missed 16 measured ones by 0.5 mm/s on average, and its quadrupole couplings missed 83 measured ones of various elements, three of them Sb's, by 10% in the median."}, "notes": ["The parameters are for atoms at rest. Velocities are for the γ ray of 37.13 keV. The coupling is eQVzz, for the ground level's tabulated quadrupole moment Q of −543 mb (Stone, IAEA, INDC(NDS)-0833, 2021).", "The isomer shift is against InSb, from the density at the nucleus by a straight line that is fitted to the measured shifts of 16 sites. In our tests that line put InSb itself at +0.47 mm/s, and not at zero. How well it ranks similar crystals hasn't been tested.", "Spin–orbit coupling is left out, which can move the gradients at and beside Sb and Te. In our tests it moved some heavy elements' by next to nothing, and Bi's in Bi₂Se₃ by over half."], "caution": "Some of these results are doubtful; see the notes after them.", "values": {"sites": {"Sb": {"isomer_shift_mm_per_s": -4.58, "quadrupole_coupling_mm_per_s": 0.2}}}, "structure": {"cell": {"a": 4.46, "c": 6.299}, "sites": [["Sb", "1a", 0, 0, 0], ["Te", "1b", 0, 0, 0.5], ["Te", "1c", 0.5, 0.5, 0], ["Te", "1d", 0.5, 0.5, 0.5]], "relaxed_in": "r²SCAN+rVV10", "starting_structure": "a calculated one from the Alexandria database"}, "ground_state": {"method": "r²SCAN+rVV10", "program": "dft", "energy_above_hull_meV_per_atom": 124, "magnetic_order": "none"}, "notes_on_the_results": {"notes": ["At Sb, a coarser mesh of k-points changes the quadrupole coupling by 0.15 mm/s.", "So its gradient, in 10²¹ V/m², isn't given as a value: Vzz = −0.46 along c (towards a neighbouring Te) and η = 0.01.", "By Löwdin's projections, Sb's valence shell holds 1.90 s and 3.05 p electrons, of which the p orbital along the axis of Vzz holds 1.02 electrons, and the two across it 1.01 each on average. These counts move charge from anions to cations, so they compare only between sites with like neighbours, and to about 0.03 electron. In our tests an imbalance of under 0.2 electron followed the gradient poorly. In a few test crystals an s electron was worth about −19 mm/s of shift, and a p electron +1.", "The remaining notes are on the crystal's structure and ground state.", "The crystal's relaxation began in space group Pmmm with 4 atoms in the primitive cell, and ended within 0.03 Å of the higher symmetry of space group P4/mmm."]}, "run_times": {"this_property": ["r²SCAN+rVV10 single point with electric field gradients, 2 runs (4 atoms): 16 s (3,042 k-points) and 24 s (7,776 k-points) on 16 vCPUs (AMD EPYC).", "r²SCAN+rVV10 single point (4 atoms, 1,694 k-points): 11 s on 16 vCPUs (AMD EPYC).", "Together these used 14 vCPU-minutes."]}}